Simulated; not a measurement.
{"formula": "Ta5P3", "space_group": "Pnma", "property": "relaxed structure and formation energy", "method": {"name": "r²SCAN", "program": "dft", "known_error": "On compounds other than oxides and halides in our tests, it missed measured formation enthalpies by 0.06 eV per atom and volumes by 1.6% on average. Its competing phases and elements may have used any of our builds. Put on one zero, their energies agreed within 0.13 meV per atom in nine of ten, but about one magnetic run in fifty ended in another state."}, "notes": ["A learned potential took the relaxation's first steps, and DFT finished it. No distortion of lower symmetry was looked for, except any that an order of spins or orbitals brings, so the crystal may be unstable against one.", "The values with spin–orbit coupling rest on a further run, with no atom moved. All the others leave it out.", "The hull is built from a list of measured and predicted phases of these elements, in the same method. Most of those were relaxed by a learned potential and then loosely by DFT, which in a few left the potential's cell as it was.", "In our tests the cohesive energies of 22 transition metals missed by 0.4 eV per atom on average, and a compound carries its elements' errors in proportion.", "The states at the Fermi level are averaged over about 0.1 eV.", "A label such as Ta1 counts that element's sites, in the structure's order.", "The formation energy is relative to bcc Ta and black P (measured enthalpies usually start from red P or else from white P, which lies higher).", "Our list of phases has no other structure of this formula, so none was compared."], "structure": {"cell": {"a": 25.36, "b": 3.409, "c": 11.481}, "sites": [["Ta", "4c", 0.0003, 0.25, 0.1061], ["Ta", "4c", 0.0362, 0.25, 0.4176], ["Ta", "4c", 0.0453, 0.25, 0.6938], ["Ta", "4c", 0.1523, 0.25, 0.5601], ["Ta", "4c", 0.177, 0.25, 0.9602], ["Ta", "4c", 0.2388, 0.25, 0.3477], ["Ta", "4c", 0.2751, 0.25, 0.6245], ["Ta", "4c", 0.363, 0.25, 0.8461], ["Ta", "4c", 0.3756, 0.25, 0.2888], ["Ta", "4c", 0.3999, 0.25, 0.5679], ["P", "4c", 0.0733, 0.25, 0.9172], ["P", "4c", 0.1566, 0.25, 0.1883], ["P", "4c", 0.1979, 0.25, 0.7487], ["P", "4c", 0.2794, 0.25, 0.0051], ["P", "4c", 0.4225, 0.25, 0.0522], ["P", "4c", 0.4513, 0.25, 0.7502]], "relaxed_in": "r²SCAN", "before_relaxation": {"source": "a calculated one from the Materials Project", "space_group": "Pnma", "cell": {"a": 25.529, "b": 3.418, "c": 11.553}, "sites": [["Ta", "4c", 0.0001, 0.25, 0.1081], ["Ta", "4c", 0.0369, 0.25, 0.4157], ["Ta", "4c", 0.0449, 0.25, 0.6911], ["Ta", "4c", 0.1526, 0.25, 0.5564], ["Ta", "4c", 0.1767, 0.25, 0.9563], ["Ta", "4c", 0.2393, 0.25, 0.3444], ["Ta", "4c", 0.2754, 0.25, 0.6215], ["Ta", "4c", 0.3619, 0.25, 0.8416], ["Ta", "4c", 0.3754, 0.25, 0.2842], ["Ta", "4c", 0.4006, 0.25, 0.5647], ["P", "4c", 0.0733, 0.25, 0.9136], ["P", "4c", 0.1561, 0.25, 0.184], ["P", "4c", 0.1979, 0.25, 0.7448], ["P", "4c", 0.2789, 0.25, 0.0022], ["P", "4c", 0.4221, 0.25, 0.0503], ["P", "4c", 0.4508, 0.25, 0.749]]}}, "values": {"formation_energy_eV_per_atom": -0.838, "energy_above_hull_meV_per_atom": 32, "cohesive_energy_eV_per_atom": 7.08, "band_gap_eV": 0.0, "states_at_fermi_level_per_eV_per_atom": 0.47, "unenhanced_sommerfeld_coefficient_mJ_per_K2_per_mol_of_atoms": 1.11, "density_g_per_cm3": 13.35, "volume_Å3_per_atom": 15.51, "magnetic_order": "none", "formation_energy_with_spin_orbit_eV_per_atom": -0.841, "band_gap_with_spin_orbit_eV": 0.0, "states_at_fermi_level_with_spin_orbit_per_eV_per_atom": 0.47, "dimensions_of_bonding": 3, "is_polar": false, "nearest_neighbours_Å": {"Ta–P": 2.42}, "neighbours": {"Ta1": "5 P (2 at 2.54, 2 at 2.67 and 1 at 2.85 Å) and 11 Ta at 2.97 to 3.69 Å", "Ta2": "5 P (2 at 2.53, 2 at 2.59 and 1 at 2.90 Å) and 11 Ta at 2.97 to 3.69 Å", "Ta3": "4 P (1 at 2.47, 2 at 2.49 and 1 at 2.66 Å) and 10 Ta at 2.85 to 3.41 Å", "Ta4 and Ta7": "5 P at 2.42 to 2.59 Å and 10 Ta at 2.82 to 3.41 Å", "Ta5": "4 P at 2.49 to 2.68 Å and 10 Ta (8 at 2.82 to 3.02 and 2 at 3.41 Å)", "Ta6": "5 P (2 at 2.53, 2 at 2.60 and 1 at 2.77 Å) and 11 Ta at 3.02 to 3.53 Å", "Ta8": "5 P at 2.50 to 2.81 Å and 10 Ta at 3.02 to 3.41 Å", "Ta9": "5 P (2 at 2.57, 2 at 2.60 and 1 at 2.97 Å) and 11 Ta at 2.85 to 3.53 Å", "Ta10": "5 P (1 at 2.47, 2 at 2.52 and 2 at 2.62 Å) and 10 Ta at 2.87 to 3.41 Å", "P1": "9 Ta at 2.52 to 2.85 Å", "P2 and P4": "8 Ta at 2.51 to 2.80 Å", "P3": "7 Ta at 2.42 to 2.60 Å", "P5": "9 Ta at 2.49 to 2.97 Å", "P6": "7 Ta at 2.47 to 2.67 Å"}, "lowest_mixture_of_other_formulas": [{"formula": "Ta2P", "space_group": "Pnnm", "share_of_atoms": 0.75, "formation_energy_eV_per_atom": -0.817, "structure_is_from": "the Materials Project"}, {"formula": "TaP", "space_group": "I4_1md", "share_of_atoms": 0.25, "formation_energy_eV_per_atom": -1.028, "structure_is_from": "the Materials Project"}], "energy_above_that_mixture_meV_per_atom": 32}, "measured": ["Measured: volume 15.42 Å³/atom (diffraction)."], "notes_on_the_results": {"notes": ["Through its 4 to 5 P, each Ta shares a face with 0 to 1 Ta, edges with 7 to 11 Ta, and corners with 11 to 18 Ta (Ta–P–Ta 84 to 145°).", "The relaxed crystal is itself among the listed phases, one from the Materials Project, and the Materials Project or the COD lists a sample in its space group.", "No lower state came from starting with parallel spins."]}, "run_times": {"relaxation_and_ground_state": ["The learned potential PET-MAD, first guess at the structure, which DFT may not use (64 atoms): 15 s on 4 vCPUs (Intel Xeon).", "r²SCAN single point, 5 runs (64 atoms): from 20 s (32 k-points, light settings) to 57 s (96 k-points) on 16 vCPUs (AMD EPYC), summing to 3.0 min.", "r²SCAN relaxation (64 atoms, 48 k-points, 6 steps): 59 s on 16 vCPUs (AMD EPYC).", "r²SCAN single point with band energies (64 atoms, 54 k-points, bands at 74 k-points): 1.8 min on 16 vCPUs (AMD EPYC).", "r²SCAN single point with density of states (64 atoms, 24 k-points, 192-point k-mesh for the density of states): 57 s on 16 vCPUs (AMD EPYC).", "r²SCAN+SOC single point with density of states (64 atoms, 24 k-points, 192-point k-mesh for the density of states): 4.7 min on 16 vCPUs (AMD EPYC).", "Together these used 3.1 vCPU-hours."]}}